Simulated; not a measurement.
{"formula": "Rb2Ga2Sb2O7", "space_group": "P-3m1", "property": "band gap", "method": {"name": "HSE06, without phonons or spin–orbit coupling, but for the values that name the coupling", "program": "dft", "known_error": "In our tests on crystals other than halides to which it gave 4 to 6 eV, HSE06 missed 14 measured band gaps by 0.4 eV on average, nearly always too narrow, and 28 edges of absorption by as much, either way."}, "notes": ["HSE06's band edges were sought on its k-mesh, at points where the ground state's bands lie at or near their edges, and where its own levels pointed to a narrower gap. So a place that symmetry doesn't fix is usually taken from those bands, and is only rough.", "The change that spin–orbit coupling makes to the gap is from HSE06 made self-consistent with it.", "Coordinates of k are in the reciprocal axes of the conventional cell."], "values": {"band_gap_eV": 4.56, "gap_type": "indirect", "valence_top_at": "near k = (0.06, 0.06, 0)", "conduction_bottom_at": "K", "least_direct_gap_eV": 4.75, "least_direct_gap_at": "K", "band_gap_with_spin_orbit_eV": 4.55, "least_direct_gap_with_spin_orbit_eV": 4.74}, "structure": {"cell": {"a": 5.776, "c": 8.576}, "sites": [["Rb", "2d", "1/3", "2/3", 0.4073], ["Ga", "2c", 0, 0, 0.2081], ["Sb", "2d", "1/3", "2/3", 0.8403], ["O", "1a", 0, 0, 0], ["O", "6i", 0.1718, 0.8282, 0.7121]], "relaxed_in": "r²SCAN", "starting_structure": "a calculated one, made by putting other elements into a structure from the Materials Project or the Crystallography Open Database and relaxing it with the learned potential PET-OMat"}, "ground_state": {"method": "r²SCAN", "program": "dft", "energy_above_hull_meV_per_atom": 0, "band_gap_eV": 3.84, "band_gap_with_spin_orbit_eV": 3.83, "magnetic_order": "none"}, "run_times": {"this_property": ["HSE06 single point with band energies, 2 runs (13 atoms): 9 s (18 k-points, bands at 1 k-point) and 22 s (36 k-points, bands at 6 k-points) on 16 vCPUs.", "HSE06+SOC single point with band energies (13 atoms, 18 k-points, bands at 1 k-point): 61 s on 16 vCPUs (Intel Xeon).", "Together these used 25 vCPU-minutes."]}}